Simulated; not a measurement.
{"formula": "YMg30CrO32", "space_group": "P4/mmm", "property": "band gap", "method": {"name": "HSE06, without phonons or spin–orbit coupling", "program": "dft", "known_error": "In our tests on 44 magnetic insulators of 3d metals, HSE06 missed the measured gap, mostly an edge of absorption, by 0.7 eV on average, and was usually too wide."}, "notes": ["Whether the gap is direct is left open, since the calculated cell is nearly 32 copies of a smaller one, whose bands it folds together.", "HSE06 can hold up moments and open a false gap in a compound that is really a metal, as many with one d electron or a mixed valence are.", "The remaining notes are on the crystal's structure and ground state.", "r²SCAN+U can choose the wrong magnetic order, or give one to a crystal that really has none."], "caution": "The crystal's structure or ground state is in some doubt; see the notes after the results.", "values": {"band_gap_eV": 0.59, "gap_type": null, "least_direct_gap_eV": null, "sizes_of_the_largest_moments_within_atomic_spheres_μB": {"Cr": 3.84}}, "structure": {"cell": {"a": 8.507, "c": 8.506}, "sites": [["Y", "1a", 0, 0, 0], ["Mg", "1b", 0, 0, 0.5], ["Mg", "1d", 0.5, 0.5, 0.5], ["Mg", "2e", 0, 0.5, 0.5], ["Mg", "2f", 0, 0.5, 0], ["Mg", "4j", 0.258, 0.258, 0], ["Mg", "4k", 0.2516, 0.2516, 0.5], ["Mg", "8s", 0.2573, 0, 0.256], ["Mg", "8t", 0.2522, 0.5, 0.2502], ["Cr", "1c", 0.5, 0.5, 0], ["O", "2g", 0, 0, 0.2596], ["O", "2h", 0.5, 0.5, 0.2674], ["O", "4i", 0, 0.5, 0.2543], ["O", "4l", 0.2576, 0, 0], ["O", "4m", 0.2502, 0, 0.5], ["O", "4n", 0.2344, 0.5, 0], ["O", "4o", 0.2472, 0.5, 0.5], ["O", "8r", 0.2494, 0.2494, 0.2497]], "relaxed_in": "r²SCAN+U (U = 1 eV on Cr)", "starting_structure": "a calculated one from the Materials Project"}, "ground_state": {"method": "r²SCAN+U", "program": "dft", "energy_above_hull_meV_per_atom": 81, "band_gap_eV": 0.0, "magnetic_order": "ferromagnetic", "kind_of_order_is_decided_in_this_method": false}, "notes_on_the_results": {"notes": ["The structure was relaxed as a metal's, since r²SCAN+U leaves it no gap.", "The remaining notes are on the crystal's structure and ground state.", "The lowest calculated mixture of competing phases rests on the fitted energy of Cr, with which that metal's compounds are usually off by 0.1 eV for each of its atoms, and seldom by over 0.3. Alloys and other metal-rich compounds of Cr are left out in r²SCAN+U, and one of them might lower the mixture.", "The magnetic order is undecided, since the lowest states are too close to rank with confidence. The spins lie 8.5 Å or more apart and hardly couple, so they would be paramagnetic at all but the lowest temperatures.", "The ground state's Fermi level lies about 0.3 eV above a gap of about 1.3 eV, with 2 electrons between them for every 64 atoms.", "The crystal comes out as a metal with its U, which suits insulators: a U favours moments, and an order of charges or orbitals that would open a gap can be missed."]}, "run_times": {"this_property": ["HSE06 single point with band energies, 3 runs (64 atoms, 8 k-points, spin-polarised): from 76 s (bands at 3 k-points) to 1.7 min (bands at 2 k-points) on 32 vCPUs (Intel Xeon), summing to 4.5 min.", "PBEsol+U single point, 2 runs (64 atoms, 4 k-points, spin-polarised): 28 to 30 s each on 4 vCPUs (Intel Xeon).", "PBEsol+U search for the lowest filling of the orbitals (64 atoms, 4 k-points, spin-polarised, light settings): 58 s on 4 vCPUs (Intel Xeon).", "Together these used 2.5 vCPU-hours."]}}